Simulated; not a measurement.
{"formula": "SnP3O9", "space_group": "P312", "property": "Seebeck coefficient against doping and temperature", "of": {"carriers": "holes"}, "method": {"name": "Boltzmann equation at a constant relaxation time, on HSE06's bands with spin–orbit coupling, as our own script fitted them to its levels and r²SCAN's", "program": "The DFT code and BoltzTraP2 26.3.1", "known_error": "In our only tests with gaps over 1 eV in r²SCAN, on three oxides and TiCoSb, whose gaps reach 2.2 eV, it fell short of all 14 measured coefficients, typically by a third. Our checks add no k-points between the lines that a note describes, so a value can occasionally be off by several times what they show, above all where many bands cross near an edge, as in a supercell."}, "notes": ["Each mass is that of one parabolic band with as many holes and the same conductivity or Seebeck coefficient.", "The values without an axis are for grains of all orientations side by side.", "While one sign of carrier conducts, the coefficient depends on how the relaxation time changes with energy, and not on its length. The second set of values has scattering in proportion to the density of states, which in doped crystals missed measurements by more, nearly always falling short, and sometimes had the wrong sign.", "The highest power factor is sought among the dopings of 10¹⁷ to 10²¹ per cm³ that give the coefficient the carriers' own sign, and leave the Fermi level within 0.5 eV of the gap.", "Doping only moves the Fermi level in the static crystal's bands, which is crude at 10²¹ per cm³. Phonon drag and polarons are left out, and whether the crystal can be so doped or so heated isn't calculated.", "The remaining notes are on the crystal's structure and ground state.", "The gap in r²SCAN is typically 20 to 30% too narrow, by our tests."], "caution": "Some of these results are doubtful; see the notes after them.", "values": {"net_doping_per_cm3": [1e+18, 1e+19, 1e+20, 1e+21], "seebeck_coefficient_microvolt_per_K": {"300 K": [730, 532, 332, 115], "600 K": [730, 531, 331, 114], "900 K": [730, 531, 331, 114]}, "seebeck_coefficient_with_scattering_by_density_of_states_microvolt_per_K": {"300 K": [743, 544, 345, 130], "600 K": [738, 539, 339, 123], "900 K": [735, 537, 337, 120]}, "seebeck_coefficient_by_axis_microvolt_per_K": {"a": {"300 K": [739, 540, 340, 125], "600 K": [736, 537, 337, 120], "900 K": [734, 535, 335, 118]}, "c": {"300 K": [730, 531, 331, 114], "600 K": [729, 531, 331, 114], "900 K": [729, 531, 331, 114]}}, "conductivity_over_relaxation_time_1e18_per_ohm_m_s": {"300 K": [0.00042, 0.0042, 0.041, 0.33], "600 K": [0.00021, 0.0021, 0.021, 0.17], "900 K": [0.00014, 0.0014, 0.014, 0.11]}, "conductivity_over_relaxation_time_by_axis_1e18_per_ohm_m_s": {"a": {"300 K": [5.9e-05, 0.00058, 0.0058, 0.049], "600 K": [3.2e-05, 0.00032, 0.0031, 0.026], "900 K": [2.2e-05, 0.00022, 0.0022, 0.018]}, "c": {"300 K": [0.0011, 0.011, 0.11, 0.9], "600 K": [0.00058, 0.0058, 0.057, 0.46], "900 K": [0.00039, 0.0039, 0.038, 0.31]}}, "fermi_level_below_the_valence_band_top_eV": {"300 K": [-0.21, -0.15, -0.09, -0.02], "600 K": [-0.42, -0.3, -0.18, -0.05], "900 K": [-0.64, -0.46, -0.28, -0.09]}, "conductivity_mass_in_electron_masses": {"300 K": [68, 68, 69, 85], "600 K": [130, 130, 130, 170], "900 K": [200, 200, 200, 250]}, "seebeck_mass_in_electron_masses": {"300 K": [6.3, 6.2, 6.1, 4.3], "600 K": [3.1, 3.1, 3.0, 2.1], "900 K": [2.1, 2.1, 2.0, 1.4]}, "highest_power_factor_over_relaxation_time_1e10_W_per_m_K2_s": {"300 K": 0.65, "600 K": 0.34, "900 K": 0.22}, "doping_at_that_power_factor_per_cm3": {"300 K": 4e+20, "600 K": 4e+20, "900 K": 4e+20}, "seebeck_coefficient_at_that_power_factor_microvolt_per_K": {"300 K": 211, "600 K": 206, "900 K": 206}, "gap_of_these_bands_eV": 4.64}, "structure": {"cell": {"a": 6.854, "c": 10.44}, "sites": [["Sn", "1a", 0, 0, 0], ["Sn", "1b", 0, 0, 0.5], ["P", "6l", 0.1238, 0.3957, 0.2786], ["O", "6l", 0.0542, 0.3056, 0.1485], ["O", "6l", 0.102, 0.4881, 0.6963], ["O", "6l", 0.2443, 0.0014, 0.39]], "relaxed_in": "r²SCAN", "starting_structure": "a calculated one from the Materials Project"}, "ground_state": {"method": "r²SCAN", "program": "dft", "energy_above_hull_meV_per_atom": 34, "magnetic_order": "none"}, "notes_on_the_results": {"notes": ["The holes are so heavy that they may hop rather than move in bands, which the calculation assumes.", "The bands are r²SCAN's, corrected by a fit to HSE06's own levels at 32 k-points. Near the edges the fit misses a point that is left out of it by about 1 meV, on average.", "The bands have a gap of 4.64 eV, against a gap of 3.80 eV in r²SCAN with spin–orbit coupling.", "Within 0.3 eV of their top, the valence bands have maxima at L (one valley). Valleys with a barrier of under 15 meV between them count as one. Where two bands cross, the interpolation can make the crossing look like a valley.", "The sums count the calculated bands' states within 1.2 eV of the band edges, with BoltzTraP2's limit on the Fermi function's argument (fd._FD_XMAX) set to 60. For the second set, our script finds the mean squared velocity at each energy in bins of 0.005 meV, on up to eight randomly shifted k-meshes.", "BoltzTraP2 interpolated the bands from 93 k-points that symmetry leaves distinct, and misses further points near the edges by about 1 meV. The crystal's lattice planes lie up to 10.4 Å apart, so each k-point near a band edge was put on a line of 16 across the zone, at right angles to those planes. As a check, the sums were repeated with lines of half as many, and with a Fourier series that is smoother from one line to the next, each time with other random shifts. That changes the given tables of Seebeck coefficients and conductivities by 1% or less, with a coefficient's size taken as at least 86 μV/K and at most 500.", "The remaining notes are on the crystal's structure and ground state.", "Learned potentials relaxed some other structures of this formula and put them higher, and DFT didn't calculate them, so one may still be lower."]}, "run_times": {"this_property": ["r²SCAN+SOC single point with band energies, 3 runs (26 atoms, 24 k-points): from 17 s (bands at 4 k-points) to 61 s (bands at 42 k-points) on 16 vCPUs (AMD EPYC), summing to 2.1 min.", "Gaussian-process model of a hybrid's correction to the bands, 3 runs: 1 s each on 4 vCPUs (AMD EPYC), summing to 3 s.", "HSE06+SOC single point with band energies, 3 runs (26 atoms, 12 k-points, light settings): from 3.7 min to 4.9 min (both of those: bands at 9 k-points) on 32 vCPUs, summing to 13 min.", "r²SCAN+SOC single point with band energies (26 atoms, 24 k-points, bands at 69 k-points): 3.3 min on 16 vCPUs (Intel Xeon).", "BoltzTraP2, band interpolation and Boltzmann transport, 3 runs (26 atoms, 4 bands): from 9 s (49 irreducible k-points) to 12 s (93 irreducible k-points) on 4 vCPUs (Intel Xeon), summing to 31 s.", "BoltzTraP2, band interpolation and search for valleys (26 atoms, 4 bands, 30 irreducible k-points): 2 s on 4 vCPUs (Intel Xeon).", "Together these used 8.4 vCPU-hours."]}}